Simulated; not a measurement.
{"formula": "BaRu4Sb12", "space_group": "Im-3", "property": "Raman spectrum", "method": {"name": "harmonic modes at Γ, from force constants by perturbation theory in r²SCAN", "program": "The DFT code, with our own scripts for the modes and their symmetries", "known_error": "In our tests on 8 metals, half of 23 measured Raman lines were met within 2.1%, but three were 13 to 15% off."}, "notes": ["Only a few kinds of bond are examined in naming a mode's motion, so it may also stretch others.", "The lines' areas aren't calculated.", "The k-points can move a metal's low modes far: in our tests a denser mesh raised one by half in one metal, and made a large imaginary one real in another.", "The values leave out spin–orbit coupling."], "caution": "Some of these results are doubtful; see the notes after them.", "values": {"lines_allowed_by_symmetry": 8, "strongest_line_cm-1": null, "strongest_line_percent_of_area": null, "strongest_line_efficiency_1e-9_per_cm_per_sr": null, "total_efficiency_1e-9_per_cm_per_sr": null, "lines": [{"frequency_cm-1": 93, "symmetry": "Tg", "kinetic_energy_and_motion": "Sb 100%"}, {"frequency_cm-1": 104, "symmetry": "Tg", "kinetic_energy_and_motion": "Sb 100%"}, {"frequency_cm-1": 128, "symmetry": "Eg", "kinetic_energy_and_motion": "Sb 100%"}, {"frequency_cm-1": 145, "symmetry": "Ag", "kinetic_energy_and_motion": "Sb 100%"}, {"frequency_cm-1": 151, "symmetry": "Tg", "kinetic_energy_and_motion": "Sb 100%; stretches Ru–Sb"}, {"frequency_cm-1": 163, "symmetry": "Eg", "kinetic_energy_and_motion": "Sb 100%"}, {"frequency_cm-1": 165, "symmetry": "Ag", "kinetic_energy_and_motion": "Sb 100%"}, {"frequency_cm-1": 178, "symmetry": "Tg", "kinetic_energy_and_motion": "Sb 100%; stretches Ru–Sb"}], "optical_modes_by_where_symmetry_allows_them": {"Raman": "2Ag + 2Eg + 4Tg", "infrared": "8Tu", "neither Raman nor infrared": "2Au + 2Eu"}}, "structure": {"cell": {"a": 9.378}, "sites": [["Ba", "2a", 0, 0, 0], ["Ru", "8c", 0.25, 0.25, 0.25], ["Sb", "24g", 0, 0.1596, 0.3444]], "relaxed_in": "r²SCAN", "starting_structure": "a calculated one from the Materials Project"}, "ground_state": {"method": "r²SCAN", "program": "dft", "energy_above_hull_meV_per_atom": 0, "magnetic_order": "none"}, "notes_on_the_results": {"notes": ["In r²SCAN the crystal has no gap, so any laser would be in resonance.", "A separate calculation of its harmonic spectrum, by frozen waves, found no imaginary mode at its own wavevectors.", "The remaining notes are on the crystal's structure and ground state.", "The ground state's Fermi level lies about 1.1 eV below a gap of about 0.5 eV, with 2 holes between them for every 17 atoms."]}, "run_times": {"this_property": ["r²SCAN DFPT Γ-point phonons with their ground state (17 atoms, 6×6×6 k-mesh): 27 min on 16 vCPUs (AMD EPYC)."]}}